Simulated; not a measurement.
{"formula": "MnNi5Zn4", "space_group": "P4/mmm", "property": "orbital make-up of the electronic states", "method": {"name": "r²SCAN, with Löwdin's projections of the states", "program": "our DFT code", "known_error": "In our tests on 61 crystals, our DFT code and VASP agreed within 0.05 eV on a centre and 1 point on a share nine times in ten, but another choice of orbitals often changes a share by 10 to 60% of itself, and typically moves a centre by 0.1 eV, or by 0.3 for an early metal's d and 0.7 for a metal's p."}, "notes": ["Our DFT code projects the states on free atoms' orbitals, made orthogonal by Löwdin's method, and our own script averages over energy, so counts and shares are approximate.", "A shell's centre is the mean energy of the middle 80% of its filled states, over all its element's atoms, and its marks are the means around their 10% and 90% points. Its count includes its share of the bonds, so a formally empty shell has one too.", "In our tests against measurement (in arXiv:1505.05245 and arXiv:2007.11150), r²SCAN put the d states of Zn and Cd 1.6 to 3.2 eV too high.", "Energies are from the Fermi level, and states are counted down to −12 eV, or −17 for Zn 3d. A shell may have gaps between its marks, so its centre is a mean and needn't be a level. Weight in a distant band can pull a mark far out, and the centre too.", "Densities of states are of both spins, and are converged to about 5%, except beside narrow peaks and in dips. Those at the Fermi level are averaged over about 0.1 eV, so beside a steep edge they take in its tail.", "The rest of the states lies in shells that aren't named, such as most elements' outer s, or in no orbital, as between the atoms. Most metals' empty p shells aren't projected on, so their neighbours' counts and shares take in part of that weight.", "The remaining notes are on the crystal's structure and ground state.", "r²SCAN can give a metal moments that are too large, or that the real one lacks, and can choose the wrong order."], "caution": "The crystal's structure or ground state is in some doubt; see the notes after the results.", "structure": {"cell": {"a": 2.874, "c": 14.209}, "sites": [["Mn", "1a", 0, 0, 0], ["Ni", "1d", 0.5, 0.5, 0.5], ["Ni", "2h", 0.5, 0.5, 0.1019], ["Ni", "2h", 0.5, 0.5, 0.3022], ["Zn", "2g", 0, 0, 0.2025], ["Zn", "2g", 0, 0, 0.401]], "relaxed_in": "r²SCAN", "starting_structure": "a calculated one from the Alexandria database"}, "values": {"filled_shells": {"Mn 3d": {"electrons_per_atom": 5.7, "centre_eV": -2.86, "lower_mark_eV": -4.7, "upper_mark_eV": -1.2}, "Ni 3d": {"electrons_per_atom": 9.0, "centre_eV": -2.06, "lower_mark_eV": -3.8, "upper_mark_eV": -1.1}, "Zn 3d": {"electrons_per_atom": 10.0, "centre_eV": -7.46, "lower_mark_eV": -7.9, "upper_mark_eV": -6.8}}, "states_at_the_fermi_level_per_eV_per_atom": 0.37, "mean_states_per_eV_per_atom_in_ranges_from_the_fermi_level": {"−1.5 to 0 eV": 1.02, "−0.3 to 0 eV": 0.34, "0 to 0.3 eV": 0.45, "0 to 1.5 eV": 0.42}, "shares_at_the_fermi_level_percent": {"Ni 3d": 56, "Mn 3d": 6, "Zn 3d": 1, "the rest": 37}, "states_at_the_fermi_level_per_eV_per_atom_of_its_element": {"Mn 3d": 0.23, "Ni 3d": 0.42, "Zn 3d": 0.009}}, "ground_state": {"method": "r²SCAN", "program": "our DFT code", "energy_above_hull_meV_per_atom": 16, "magnetic_order": "ferromagnetic", "kind_of_order_is_decided_in_this_method": false}, "notes_on_the_results": {"notes": ["Within 1.5 eV of the Fermi level the density of states, per eV and atom and averaged over about 0.1 eV, is highest (2.55) at the lower end of that range. Within 1.5 eV of the Fermi level it is lowest (0.33) at −0.15 eV.", "The remaining notes are on the crystal's structure and ground state.", "The magnetic order is undecided, since the lowest states are too close to rank with confidence."]}, "run_times": {"this_property": ["Our DFT code, r²SCAN single point with density of states (10 atoms, 432 k-points, 2,645-point k-mesh for the density of states, spin-polarised): 48 s on 16 vCPUs (AMD EPYC)."]}}